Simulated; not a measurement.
{"formula": "C2H12O4S", "space_group": "P2_1/c", "property": "electric field gradients and quadrupole couplings", "method": {"name": "r²SCAN+rVV10", "program": "dft", "known_error": "In our tests on 74 crystals, 83 quadrupole couplings of various elements lay typically 10% from the measured ones, and within 25% four times in five, though small ones can be far off."}, "notes": ["The gradients are for atoms at rest. Vzz is the tensor's principal value of largest size. A coupling is the size of eQVzz/h, for the isotope's tabulated quadrupole moment Q (Stone, IAEA, INDC(NDS)-0833, 2021). A site's number counts its element's sites in the structure's order.", "Our tests had no ²H. Where water or a CH₃, NH₃ or NH₄ group turns, a measured coupling is an average, and can be far smaller.", "The remaining notes are on the crystal's structure and ground state.", "In a crystal of molecules, the gap in r²SCAN+rVV10 was typically 35 to 45% narrower than by G₀W₀ in our tests."], "caution": "Some of these results are doubtful; see the notes after them.", "structure": {"cell": {"a": 9.753, "b": 6.903, "c": 9.69, "beta": 99.69}, "sites": [["C", "4e", 0.2162, 0.1176, 0.1237], ["C", "4e", 0.2507, 0.0272, 0.5165], ["H", "4e", 0.0684, 0.6687, 0.2354], ["H", "4e", 0.1124, 0.4956, 0.3386], ["H", "4e", 0.1455, 0.4999, 0.6388], ["H", "4e", 0.203, 0.6, 0.9613], ["H", "4e", 0.2707, 0.1717, 0.2238], ["H", "4e", 0.2902, 0.0715, 0.0574], ["H", "4e", 0.3029, 0.5136, 0.1209], ["H", "4e", 0.3082, 0.6779, 0.329], ["H", "4e", 0.3226, 0.0987, 0.458], ["H", "4e", 0.4446, 0.7407, 0.2681], ["H", "4e", 0.4572, 0.0522, 0.861], ["H", "4e", 0.4768, 0.7104, 0.5337], ["O", "4e", 0.0595, 0.2306, 0.8903], ["O", "4e", 0.1389, 0.6265, 0.314], ["O", "4e", 0.4107, 0.688, 0.3511], ["O", "4e", 0.4799, 0.1915, 0.8685], ["S", "4e", 0.1129, 0.1901, 0.5365]], "relaxed_in": "r²SCAN+rVV10", "starting_structure": "a measured one, of the deuterated compound, from the Crystallography Open Database"}, "values": {"sites": {"C1": {"Vzz_1e21_V_per_m2": 2.34, "asymmetry": 0.08}, "C2": {"Vzz_1e21_V_per_m2": 2.28, "asymmetry": 0.18}, "H1": {"Vzz_1e21_V_per_m2": 3.41, "asymmetry": 0.12, "isotope": "2H", "quadrupole_coupling_size_MHz": 0.235, "highest_NQR_line_MHz": 0.184}, "H2": {"Vzz_1e21_V_per_m2": 3.4, "asymmetry": 0.14, "isotope": "2H", "quadrupole_coupling_size_MHz": 0.235, "highest_NQR_line_MHz": 0.184}, "H3": {"Vzz_1e21_V_per_m2": 2.73, "asymmetry": 0.04, "isotope": "2H", "quadrupole_coupling_size_MHz": 0.189, "highest_NQR_line_MHz": 0.143}, "H4": {"Vzz_1e21_V_per_m2": 2.66, "asymmetry": 0.04, "isotope": "2H", "quadrupole_coupling_size_MHz": 0.184, "highest_NQR_line_MHz": 0.14}, "H5": {"Vzz_1e21_V_per_m2": 2.72, "asymmetry": 0.04, "isotope": "2H", "quadrupole_coupling_size_MHz": 0.188, "highest_NQR_line_MHz": 0.143}, "H6": {"Vzz_1e21_V_per_m2": 2.77, "asymmetry": 0.03, "isotope": "2H", "quadrupole_coupling_size_MHz": 0.192, "highest_NQR_line_MHz": 0.145}, "H7": {"Vzz_1e21_V_per_m2": 2.8, "asymmetry": 0.04, "isotope": "2H", "quadrupole_coupling_size_MHz": 0.194, "highest_NQR_line_MHz": 0.147}, "H8": {"Vzz_1e21_V_per_m2": 3.02, "asymmetry": 0.12, "isotope": "2H", "quadrupole_coupling_size_MHz": 0.209, "highest_NQR_line_MHz": 0.163}, "H9": {"Vzz_1e21_V_per_m2": 2.68, "asymmetry": 0.02, "isotope": "2H", "quadrupole_coupling_size_MHz": 0.186, "highest_NQR_line_MHz": 0.14}, "H10": {"Vzz_1e21_V_per_m2": 3.02, "asymmetry": 0.12, "isotope": "2H", "quadrupole_coupling_size_MHz": 0.209, "highest_NQR_line_MHz": 0.163}, "H11": {"Vzz_1e21_V_per_m2": 3.13, "asymmetry": 0.14, "isotope": "2H", "quadrupole_coupling_size_MHz": 0.216, "highest_NQR_line_MHz": 0.17}, "H12": {"Vzz_1e21_V_per_m2": 3.45, "asymmetry": 0.11, "isotope": "2H", "quadrupole_coupling_size_MHz": 0.238, "highest_NQR_line_MHz": 0.185}, "O1": {"Vzz_1e21_V_per_m2": 16.9, "asymmetry": 0.21, "Vzz_axis": "towards a neighbouring S", "isotope": "17O", "quadrupole_coupling_size_MHz": 10.4, "highest_NQR_line_MHz": 3.11}, "O2": {"Vzz_1e21_V_per_m2": -13.3, "asymmetry": 0.78, "Vzz_axis": "at 88° to the line to its nearest atom, an H", "isotope": "17O", "quadrupole_coupling_size_MHz": 8.25, "highest_NQR_line_MHz": 2.26}, "O3": {"Vzz_1e21_V_per_m2": -11.5, "asymmetry": 0.87, "Vzz_axis": "at 89° to the line to its nearest atom, an H", "isotope": "17O", "quadrupole_coupling_size_MHz": 7.1, "highest_NQR_line_MHz": 1.92}, "O4": {"Vzz_1e21_V_per_m2": -12.5, "asymmetry": 0.85, "Vzz_axis": "at 88° to the line to its nearest atom, an H", "isotope": "17O", "quadrupole_coupling_size_MHz": 7.71, "highest_NQR_line_MHz": 2.09}, "S": {"Vzz_1e21_V_per_m2": -20.5, "asymmetry": 0.41, "isotope": "33S", "quadrupole_coupling_size_MHz": 34.5, "highest_NQR_line_MHz": 17.7}}}, "ground_state": {"method": "r²SCAN+rVV10", "program": "dft", "energy_above_hull_meV_per_atom": 80, "magnetic_order": "none"}, "notes_on_the_results": {"notes": ["By Löwdin's projections, O1's p orbital along the axis of Vzz holds 1.36 electrons, and the two across it 1.82 each on average; O2's p orbital along the axis of Vzz holds 1.94 electrons, and the two across it 1.58 each on average; O4's p orbital along the axis of Vzz holds 1.93 electrons, and the two across it 1.58 each on average. These counts move charge from anions to cations, so they compare only between sites with like neighbours, and to about 0.03 electron. In our tests such counts followed large changes of a gradient, but not always those of about 10%.", "Where the asymmetry is near 1, Vzz's sign and axis say little.", "The remaining notes are on the crystal's structure and ground state.", "Its volume ends 9% smaller than in the measured structure from which it began. The calculation leaves out thermal and zero-point expansion."]}, "run_times": {"this_property": ["r²SCAN+rVV10 single point with electric field gradients (76 atoms, 60 k-points): 22 s on 16 vCPUs (Intel Xeon).", "r²SCAN+rVV10 single point (76 atoms, 60 k-points): 23 s on 16 vCPUs (AMD EPYC).", "Together these used 12 vCPU-minutes."]}}